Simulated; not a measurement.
{"formula": "YPt8P2", "space_group": "C2/m", "property": "Bader charges", "method": {"name": "r²SCAN, with Bader's analysis of the density", "program": "our DFT code", "known_error": "In our tests on over 100 crystals, our DFT code's and VASP's mean charges of an element differed by 0.01 e in the median, and by about 0.3 e at most, in perchlorates, where our DFT code's match a calculation with all the electrons."}, "notes": ["Sites are numbered by element in the order of the structure's list, and are given only where an element's atoms differ by 0.05 e or more.", "A Bader charge is not an oxidation state: in a salt it's usually smaller, and in an alloy it also counts how the atoms share the space.", "Our own script averages the atoms' charges, and gives any maximum of the density on a bond between two like atoms of a non-metal or metalloid to those atoms.", "Electrons between the atoms, as in an electride, count as an atom's unless the density has a maximum there.", "The values leave out spin–orbit coupling."], "values": {"mean_charges_e": {"Y": 1.95, "Pt": -0.34, "P": 0.4}, "charges_of_unlike_sites_e": {"Pt1": -0.3, "Pt2": -0.5, "Pt3": -0.32, "Pt4": -0.25}, "mean_basin_volumes_Å3": {"Y": 14.1, "Pt": 17.7, "P": 11.2}}, "structure": {"cell": {"a": 11.89, "b": 4.018, "c": 9.367, "beta": 127.16}, "sites": [["Y", "2a", 0, 0, 0], ["Pt", "4i", 0.0233, 0, 0.3687], ["Pt", "4i", 0.2802, 0, 0.916], ["Pt", "4i", 0.3222, 0, 0.6534], ["Pt", "4i", 0.3338, 0, 0.3473], ["P", "4i", 0.4422, 0, 0.2097]], "relaxed_in": "r²SCAN", "starting_structure": "a calculated one, made by putting other elements into a structure from the Materials Project or the Crystallography Open Database and relaxing it with the learned potential PET-OMat"}, "ground_state": {"method": "r²SCAN", "program": "our DFT code", "energy_above_hull_meV_per_atom": 0, "magnetic_order": "none"}, "run_times": {"this_property": ["Our DFT code, r²SCAN single point with Bader charges (11 atoms, 540 k-points): 21 s on 16 vCPUs (AMD EPYC)."]}}